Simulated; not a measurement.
{"formula": "La2NiGeN", "space_group": "P2_1/m", "property": "orbital make-up of the electronic states", "method": {"name": "r²SCAN, with Löwdin's projections of the states", "program": "our DFT code", "known_error": "In our tests on 61 crystals, our DFT code and VASP agreed within 0.05 eV on a centre and 1 point on a share nine times in ten, but another choice of orbitals often changes a share by 10 to 60% of itself, and typically moves a centre by 0.1 eV, or by 0.3 for an early metal's d and 0.7 for a metal's p."}, "notes": ["Our DFT code projects the states on free atoms' orbitals, made orthogonal by Löwdin's method, and our own script averages over energy, so counts and shares are approximate.", "A shell's centre is the mean energy of the middle 80% of its filled states, over all its element's atoms, and its marks are the means around their 10% and 90% points. Its count includes its share of the bonds, so a formally empty shell has one too.", "What a shell has below the lowest energy that is counted, as in the 2s bands of N, O and F, is left out, so its count can be short.", "Energies are from the Fermi level, and states are counted down to −12 eV, or −17 for Ge 4s. A shell may have gaps between its marks, so its centre is a mean and needn't be a level. Weight in a distant band can pull a mark far out, and the centre too.", "Densities of states are of both spins, and are converged to about 5%, except beside narrow peaks and in dips. Those at the Fermi level are averaged over about 0.1 eV, so beside a steep edge they take in its tail.", "The rest of the states lies in shells that aren't named, such as most elements' outer s, or in no orbital, as between the atoms. Most metals' empty p shells aren't projected on, so their neighbours' counts and shares take in part of that weight.", "The d shell of La is wide enough to take in part of the neighbours' states, so its weight in the filled states and at the Fermi level can be too high.", "The f shell of La is empty in the free atom, so its count is mixed in from other states, and its weight in the filled states and at the Fermi level depends much on the projection."], "structure": {"cell": {"a": 6.584, "b": 3.922, "c": 8.536, "beta": 108.48}, "sites": [["La", "2e", 0.2116, 0.25, 0.3843], ["La", "2e", 0.2198, 0.25, 0.9646], ["Ni", "2e", 0.5375, 0.25, 0.7567], ["Ge", "2e", 0.6822, 0.25, 0.3047], ["N", "2e", 0.8384, 0.25, 0.8353]], "relaxed_in": "r²SCAN", "starting_structure": "a calculated one from the Alexandria database"}, "values": {"filled_shells": {"La 5d": {"electrons_per_atom": 1.8, "centre_eV": -2.2, "lower_mark_eV": -5.4, "upper_mark_eV": -0.4}, "La 4f": {"electrons_per_atom": 0.2, "centre_eV": -1.74, "lower_mark_eV": -4.0, "upper_mark_eV": -0.2}, "Ni 3d": {"electrons_per_atom": 8.7, "centre_eV": -1.83, "lower_mark_eV": -3.4, "upper_mark_eV": -0.6}, "Ge 4s": {"electrons_per_atom": 1.4, "centre_eV": -8.12, "lower_mark_eV": -8.5, "upper_mark_eV": -5.9}, "Ge 4p": {"electrons_per_atom": 3.1, "centre_eV": -1.74, "lower_mark_eV": -3.4, "upper_mark_eV": -0.3}, "N 2p": {"electrons_per_atom": 4.0, "centre_eV": -3.23, "lower_mark_eV": -4.2, "upper_mark_eV": -1.1}}, "states_at_the_fermi_level_per_eV_per_atom": 0.46, "mean_states_per_eV_per_atom_in_ranges_from_the_fermi_level": {"−1.5 to 0 eV": 0.89, "−0.3 to 0 eV": 0.89, "0 to 0.3 eV": 0.32, "0 to 1.5 eV": 0.45}, "shares_at_the_fermi_level_percent": {"Ni 3d": 32, "Ge 4p": 25, "La 5d": 23, "N 2p": 8, "La 4f": 5, "Ge 4s": 1, "the rest": 6}, "states_at_the_fermi_level_per_eV_per_atom_of_its_element": {"La 5d": 0.27, "La 4f": 0.058, "Ni 3d": 0.73, "Ge 4s": 0.014, "Ge 4p": 0.57, "N 2p": 0.17}}, "ground_state": {"method": "r²SCAN", "program": "our DFT code", "energy_above_hull_meV_per_atom": 52, "magnetic_order": "none"}, "notes_on_the_results": {"notes": ["Within 1.5 eV of the Fermi level the density of states, per eV and atom and averaged over about 0.1 eV, is highest (1.15) at −1.35 eV. It stays above half of that from −2.83 to −1.02 eV, which reaches beyond those 1.5 eV. Within 1.5 eV of the Fermi level it is lowest (0.29) at +0.20 eV."]}, "run_times": {"this_property": ["Our DFT code, r²SCAN single point with density of states (10 atoms, 270 k-points, 1,496-point k-mesh for the density of states): 44 s on 16 vCPUs (AMD EPYC)."]}}